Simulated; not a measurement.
{"reaction": "MoCl5 + HF → MoFCl4 + HCl", "what": "Exchange of Cl in molybdenum pentachloride with HF, in the gas", "about": "Each species is calculated as one uncharged molecule in vacuum, in its lowest form found, whatever its form in a real solid, liquid or vapour. Molecules are chosen to fill series, and some have never been made.", "series": ["Exchange of Cl in MCl5 with HF, in the gas", "Exchange of Cl in MoCl5 with a co-reactant, in the gas"], "method": {"program": "The DFT code, in Gaussian basis sets, with all electrons and scalar relativity (X2C).", "structures": "Shapes, conformers and spins were searched with the learned potential OrbMol-v2. The lowest few of each spin were then relaxed in PBE0-D3(BJ), which also gave the harmonic vibrations. That used x2c-TZVPPall on C and H, and the energies' basis on other atoms.", "energies": "Single points on those structures, each with a search for lower electronic states, in x2c-TZVPPall (quadruple zeta from K on) with added diffuse functions, and with no counterpoise correction. Open shells are unrestricted, and so is a singlet where that lowers it. Each species has the spin that is lowest in ωB97M-V, which is the main method. ωB97M(2) is a double hybrid. Its second-order term can fail badly for a partly filled d shell, above all in the first row.", "CCSD(T)": "On restricted Hartree–Fock orbitals, in x2c-TZVPPall, plus MP2's change on going to x2c-QZVPPall with added diffuse functions. Hf to Hg instead have cc-pwCVTZ-PP and cc-pwCVQZ-PP, with core potentials. The valence is correlated, with any shells just under it, and the rest is frozen. It isn't extrapolated to a complete basis.", "thermal_terms": "An ideal gas at 1 bar, of rigid rotors with PBE0-D3(BJ)'s unscaled harmonic vibrations. The entropy of modes under about 100 cm⁻¹ is damped by Grimme's formula. Only one conformer counts, so entropies and free energies of floppy molecules are rough. All the methods share these terms, and the spin–orbit shift.", "charges_and_bond_orders": "Intrinsic charges and spin populations come from the DFT code's own form of intrinsic atomic orbitals, and bond orders are Wiberg–Mayer indices in similar orbitals.", "spin_orbit_coupling": "Its shift is that of self-consistent two-component PBE0, in a triple-zeta basis with spin–orbit core potentials on heavy atoms. A light degenerate radical has its first-order lowering instead, and a free F, Cl or Br atom has its hydride's shift plus that lowering (an atom's from the DFT code's built-in PBE atom)."}, "check_against_measurements": "This reaction counts as unchecked, as the check had too few cases like it. On 30 measured exchange enthalpies (nearly all the mean, per ligand, of replacing all of a centre's halides, methyls or hydrides with HF or water), ωB97M-V is off by a mean of 5 kJ/mol (11%), and passes the marks that were set beforehand.", "check_of_the_search": "Of 139 random reactions that were searched again, with 2.5 times the effort and other random starts, 0 of 263 species and 2 of 32 saddles came out over 4 kJ/mol lower. The largest fall in a barrier was 41 kJ/mol (13%). The reaction enthalpies moved by a mean of 0.1 kJ/mol (0.04%). That leaves out 1 whose repeat hadn't ended.", "products_less_reactants": {"enthalpy_at_298_K_kJ_per_mol": {"ωB97M-V": -16.4, "PBE0-D3(BJ)": -4.8, "r²SCAN-D4": -16.0, "ωB97M(2)": -8.9, "CCSD(T)": -1.7}, "agreement": "The 5 values leave its sign open, as at least one is within 4 kJ/mol of zero. They span 15 kJ/mol, or 90% of ωB97M-V's.", "its_parts_kJ_per_mol": {"ωB97M-V electronic energy": -12.0, "spin–orbit shift": 1.2, "PBE0-D3(BJ) zero-point energy": -4.1, "heating to 298 K": -1.5}, "PBE0-D3(BJ)_entropy_at_298_K_J_per_mol_K": 10, "ωB97M-V_Gibbs_energy_at_1_bar_kJ_per_mol": {"298 K": -19, "500 K": -22, "700 K": -24}, "D3(BJ)_dispersion's_part_of_PBE0's_value_kJ_per_mol": 6.0}, "barrier": {"path": "One step, in the reactant's spin, in which one molecule of the co-reactant binds to the centre, and passes a hydrogen to the leaving ligand's donor atom. No other mechanism was searched, and one may be faster. Any complex of the two reactants isn't calculated here. Where a Lewis acid meets a base such as NH3 or H2O, the barrier from their complex can be higher by 100 kJ/mol or more.", "search": "It's the lowest found in 16 tries with the learned potential OrbMol-v2, refined in PBE0-D3(BJ). It was followed downhill to both sides in PBE0-D3(BJ) too.", "check_against_measurements": "This kind of step is unchecked, as the check had no such case. A check on 9 measured activation energies (of β-hydride elimination from alkyls of B, Al and Ga, and of the decay of SiH4, Si2H6 and GeH4) missed its marks, as only 5 gave a saddle in PBE0. With ωB97M-V added for such saddles, 9 of the same cases give one, and ωB97M-V is off by a mean of 10 kJ/mol (6.3%), and most on Si2H6, whose saddle lies under its products. Its changes between like molecules are 83% off, and too few are clear for a verdict.", "from_the_separate_reactants_to_the_saddle_without_tunnelling": {"enthalpy_at_298_K_kJ_per_mol": {"ωB97M-V": 18.3, "PBE0-D3(BJ)": 20.2, "r²SCAN-D4": 5.4, "ωB97M(2)": 20.0, "CCSD(T)": 26.3}, "agreement": "The 5 values agree on its sign. They span 21 kJ/mol, or 114% of ωB97M-V's.", "its_parts_kJ_per_mol": {"ωB97M-V electronic energy": 27.4, "spin–orbit shift": 0.9, "PBE0-D3(BJ) zero-point energy": -4.1, "heating to 298 K": -5.9}, "PBE0-D3(BJ)_entropy_at_298_K_J_per_mol_K": -140, "ωB97M-V_Gibbs_energy_at_1_bar_kJ_per_mol": {"298 K": 60, "500 K": 89, "700 K": 117}, "D3(BJ)_dispersion's_part_of_PBE0's_value_kJ_per_mol": -7.0}, "saddle_in_PBE0-D3(BJ)": {"imaginary_wavenumber_cm⁻¹": 640, "breaking": [{"bond": "F–H", "length_Å": 1.208, "order": 0.31}, {"bond": "Mo–Cl", "length_Å": 2.597, "order": 0.35}], "forming": [{"bond": "Cl–H", "length_Å": 1.492, "order": 0.55}, {"bond": "Mo–F", "length_Å": 2.055, "order": 0.4}], "moving_hydrogen's_intrinsic_charge_e": 0.34, "centre's_intrinsic_charge_e": 1.31, "atoms_Å": "Mo 0.000 0.000 0.000; Cl -1.513 -0.538 -2.040; Cl -1.607 -0.857 1.367; Cl 1.061 0.805 1.790; Cl 1.057 -1.864 -0.451; Cl 1.219 1.398 -1.322; F -1.456 1.407 -0.351; H -1.793 0.717 -1.283"}}, "rates": {"method": "Transition-state theory for this one path, with no tunnelling or recrossing, for a free precursor molecule in 100 Pa of the co-reactant. It's capped where the step or its reverse would outrun the collisions of hard spheres 5 Å across. Where the two bind by over about 90 kJ/mol, most of the precursor can be held as their complex, and reacts more slowly than this. It's the forward rate alone, in the high-pressure limit, so a small molecule at a reactor's pressure can be far slower, and a surface far faster. The rates aren't checked against measurements, and an error of 10 kJ/mol changes one 8-fold at 300 °C. The methods share their entropies, whose error can be tenfold too, and isn't in the spread.", "200 °C": {"log10_of_the_rate_per_s": {"ωB97M-V": 0.6, "PBE0-D3(BJ)": 0.4, "r²SCAN-D4": 2.0, "ωB97M(2)": 0.4, "CCSD(T)": -0.3}, "spread_across_methods_in_powers_of_ten": 2.3, "in_ωB97M-V": {"set_by": "the saddle", "ΔH_kJ_per_mol": 17, "log10_of_the_prefactor_of_exp(−ΔH/RT)_per_s": 2.5}}, "300 °C": {"log10_of_the_rate_per_s": {"ωB97M-V": 1.0, "PBE0-D3(BJ)": 0.9, "r²SCAN-D4": 2.2, "ωB97M(2)": 0.9, "CCSD(T)": 0.3}, "spread_across_methods_in_powers_of_ten": 1.9, "in_ωB97M-V": {"set_by": "the saddle", "ΔH_kJ_per_mol": 17, "log10_of_the_prefactor_of_exp(−ΔH/RT)_per_s": 2.6}}, "400 °C": {"log10_of_the_rate_per_s": {"ωB97M-V": 1.3, "PBE0-D3(BJ)": 1.2, "r²SCAN-D4": 2.3, "ωB97M(2)": 1.2, "CCSD(T)": 0.7}, "spread_across_methods_in_powers_of_ten": 1.6, "in_ωB97M-V": {"set_by": "the saddle", "ΔH_kJ_per_mol": 17, "log10_of_the_prefactor_of_exp(−ΔH/RT)_per_s": 2.6}}}, "species": [{"species": "MoCl5", "name": "molybdenum pentachloride", "formula": "Cl5Mo", "spin": "doublet", "⟨S²⟩_in_ωB97M-V": 0.757, "starts_relaxed": {"by the learned potential": 16, "by DFT, until clearly higher": 6}, "in_PBE0-D3(BJ)": {"bonds_to_the_centre": [{"ligand": "Cl", "count": 2, "distances_Å": {"Mo–Cl": 2.229}, "bond_order": 1.02, "relaxed_force_constant_N_per_m": 234, "ligand's_intrinsic_charge_e": -0.21}, {"ligand": "Cl", "count": 2, "distances_Å": {"Mo–Cl": 2.291}, "bond_order": 0.89, "relaxed_force_constant_N_per_m": 210, "ligand's_intrinsic_charge_e": -0.31}, {"ligand": "Cl", "count": 1, "distances_Å": {"Mo–Cl": 2.205}, "bond_order": 1.07, "relaxed_force_constant_N_per_m": 226, "ligand's_intrinsic_charge_e": -0.17}], "angles_degrees": {"Cl–Mo–Cl": [89, 93, 119, 121, 174]}, "centre's_charge_e": {"intrinsic": 1.2, "Bader": 2.09}, "centre's_intrinsic_spin_population": 0.89, "dipole_moment_D": 0.82, "highest_filled_level_eV": -7.73, "orbital_gap_eV": 2.44, "zero_point_energy_kJ_per_mol": 17.7, "entropy_at_298_K_J_per_mol_K": 401, "strongest_harmonic_infrared_bands_[cm⁻¹,km/mol]": [[151, 13], [180, 4], [396, 198], [429, 148], [452, 115]], "atoms_Å": "Mo 0.000 0.000 0.000; Cl -1.721 0.029 -1.417; Cl -1.262 -1.284 1.418; Cl 0.102 1.559 1.590; Cl 1.571 -1.539 -0.168; Cl 1.106 1.438 -1.401"}}, {"species": "HF", "name": "hydrogen fluoride", "formula": "HF", "smiles": "F", "spin": "singlet"}, {"species": "MoFCl4", "name": "tetrachlorofluoromolybdenum", "formula": "Cl4FMo", "spin": "doublet", "⟨S²⟩_in_ωB97M-V": 0.755, "starts_relaxed": {"by the learned potential": 16, "by DFT, until clearly higher": 7}, "in_PBE0-D3(BJ)": {"bonds_to_the_centre": [{"ligand": "F", "count": 1, "distances_Å": {"Mo–F": 1.805}, "bond_order": 0.86, "relaxed_force_constant_N_per_m": 441, "ligand's_intrinsic_charge_e": -0.37}, {"ligand": "Cl", "count": 2, "distances_Å": {"Mo–Cl": 2.216}, "bond_order": 1.07, "relaxed_force_constant_N_per_m": 271, "ligand's_intrinsic_charge_e": -0.2}, {"ligand": "Cl", "count": 2, "distances_Å": {"Mo–Cl": 2.291}, "bond_order": 0.88, "relaxed_force_constant_N_per_m": 220, "ligand's_intrinsic_charge_e": -0.32}], "angles_degrees": {"Cl–Mo–Cl": [91, 111, 176], "Cl–Mo–F": [88, 124, 125]}, "centre's_charge_e": {"intrinsic": 1.41, "Bader": 2.27}, "centre's_intrinsic_spin_population": 0.84, "dipole_moment_D": 0.58, "highest_filled_level_eV": -7.87, "orbital_gap_eV": 2.7, "zero_point_energy_kJ_per_mol": 20.5, "entropy_at_298_K_J_per_mol_K": 397, "strongest_harmonic_infrared_bands_[cm⁻¹,km/mol]": [[154, 13], [404, 227], [426, 18], [442, 128], [715, 140]], "atoms_Å": "Mo 0.000 0.000 0.000; F -0.183 -0.946 -1.526; Cl -1.669 0.989 1.072; Cl 1.924 0.328 1.051; Cl -0.352 -1.950 1.150; Cl 0.335 1.860 -1.295"}}, {"species": "HCl", "name": "hydrogen chloride", "formula": "HCl", "smiles": "Cl", "spin": "singlet"}], "run_times": ["search over shapes, conformers and spins, with the learned potential OrbMol-v2, 4 runs (2 to 6 atoms): 9 to 22 s each on 4 vCPUs (AMD EPYC, Intel Xeon).", "PBE0-D3(BJ) relaxations and vibrations, in the DFT code, 4 runs (2 to 6 atoms): 4 to 1,957 s each on 4 vCPUs (AMD EPYC).", "single points in four functionals, with PBE0's charges and bond orders, in the DFT code, 4 runs (2 to 6 atoms): 8 to 144 s each on 4 vCPUs (AMD EPYC).", "PBE0 single points without and with spin–orbit coupling, in the DFT code, 5 runs (2 to 8 atoms): 3 to 106 s each on 4 vCPUs (AMD EPYC).", "CCSD(T) in a triple-zeta basis, and MP2 in a quadruple-zeta one, in the DFT code, 3 runs (6 to 8 atoms): 432 to 1,630 s each on 16 vCPUs (AMD EPYC).", "CCSD(T) in a triple-zeta basis, and MP2 in a quadruple-zeta one, in the DFT code, 2 runs (2 atoms): 3 s each on 4 vCPUs (AMD EPYC).", "search for the saddle point, with the learned potential OrbMol-v2 (8 atoms): 61 s on 4 vCPUs (AMD EPYC).", "PBE0-D3(BJ) saddle search and vibrations, in the DFT code (8 atoms): 709 s on 8 vCPUs (AMD EPYC).", "single points in four functionals, with PBE0's charges and bond orders, in the DFT code (8 atoms): 133 s on 8 vCPUs (AMD EPYC)."]}